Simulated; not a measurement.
{"kind": "the pinning of a ferroelectric domain wall by a point defect", "material": "ZnO", "phase": "wurtzite (P6₃mc), whose non-polar parent has flat hexagonal layers. That phase is assumed, and needn't be the stable one, nor switch in practice", "condition": "on its own relaxed lattice", "wall": "180° wall on (21-30), an IDB* with a kink every 2½ cells, whose step moves those kinks", "defect": "N in place of O, with a charge of −1", "site": "at (0.667, 0.333, 0) of the non-polar parent's cell", "method": "Plane-wave PAW DFT at 0 K, with no applied field and no zero-point energy, in our DFT code, whose builds are named with the runs below. The main method is r²SCAN+rVV10, on whose forces the structures were relaxed. The periodic cell has 216 sites and two walls, and is 29 Å long. Its vectors are held at the clean cell's, midway through a step. The defect repeats every 8.5 Å along the wall, one to 89 Å², and every energy is for that area. A uniform background balances its charge, with no correction. Its images make a charged sheet, whose field can attract a wall that is more polarisable than a domain. One wall was put at 8 places, 1.1 Å apart. At each, the defect began on its own site, wherever the switching had carried that, and its diffusion wasn't searched. Deep in a domain the defect lies 8.8 Å or more from either wall. Each time DFT relaxed it, the learned potential PET-MAD then relaxed 11 shaken copies, and DFT tried the lowest other forms that it found, and those from the wall's other places, if any. A wall's stated distance leaves out any slide or lean of under a fifth of a step. At its lowest place, the host's moves and any empty site count from a clean cell whose wall lies only about there, which can shift them by 0.1 Å or more. A climbing elastic band joins each place to the next. It began on the clean wall's path, and on another too where PET-MAD found a lower one from other orders of the moving rows. The values in r²SCAN, PBEsol, LDA and HSE06 are single points on the main method's structures, stretched to each one's own lattice, which tend to agree better than separate relaxations would. Our DFT code's energies are on a shifted 2×2×1 k-mesh, at a cutoff of 540 eV (510 in HSE06). Its search for lower electronic states was on for each of those points, which were closed shells, without spin.", "numerical_checks": "For 55 cases in AlN, GaN and ZnO, a cell of 1.5 or 2 times the area, with longer columns, changed 54 bindings by 0.012 eV on average (7% of their mean size, and 0.15 eV at most, though some under 0.04 eV rose by half or more), and one by 0.22 eV, or 46% (GaN's N vacancy with a charge of +3, which took another form in the wider cell). But the barrier through the defect, less the clean wall's, fell in 46 of the 47 that have one, on average by about 100% of its mean size, and in nine enough to change its sign. For three defects in PbTiO₃, at 2.25 times the area, those two changes were 27% and 87%. For six at HfO₂'s Pbca wall, at twice the area, they were 7% and 104%, and for a charged vacancy the second changed sign. At another of HfO₂'s (010) walls three bindings fell by 8 to 38%, most for a charged vacancy that had held the wall partway through a step. So barriers, and such bindings, hold only for the cell that is named. Other walls of fluorites, and the niobates, hadn't been compared so. In 16 cases VASP's bindings on the same structures differed by 4% on average. Three times as many shaken copies changed none of 15 defects in AlN, HfO₂ and PbTiO₃ by over 1 meV, but shakes can miss a lower form altogether. Only fluorites can have had such starts, and the method says if they did. ", "series": ["The 180° wall on (21-30), an IDB* with a kink every 2½ cells, whose step moves those kinks, in ZnO, on its own relaxed lattice, with a defect at (0.667, 0.333, 0) of the non-polar parent's cell, in a supercell of 216 sites, changing the defect"], "lab_check": "No measured barrier or binding energy was found, nor any directly measured wall energy, so those are unchecked. The main method met five of six marks on walls' structure and gap, which were set beforehand. At GaN's (10-10) wall one domain's Ga layers lie 7.5 pm along c from the other's N layers, against a measured 8 ± 1 (7% less), and the wall expands by 4.7 pm, against 0 ± 4, which is the miss (1.7% of the planes' spacing; Labat et al., doi:10.1021/acsnano.5b03857). That plane is lower than (11-20), as is seen. The gap there is unchanged within 0.4%, where luminescence suggests a fall of 0.55% (arXiv:1607.04036). That met its mark only barely, so small changes of a gap shouldn't be trusted. In GaN with 31% Sc, the steps between facing columns are 2% larger for the metals, and 15% smaller for N, than those imaged in a film that its authors modelled at that share (arXiv:2312.08645).", "frame": "The wall lies in the xy plane, with the domain A above it and B below, and a step moves it upwards, so that B grows. From the non-polar parent, A's cations are shifted against its anions towards +x, and B's towards −x, and at a 90° wall both towards +z as well. A row is a line of atoms along x.", "meanings": "The binding energy is how far the lowest of the wall's places lies below the defect deep in the domain that it prefers. It's about zero or negative for a defect that repels the wall. The highest climb is the largest rise from any place to a later one as the wall passes, where steps beyond those calculated are taken to have the clean barrier.", "binding_energy_eV": {"r²SCAN+rVV10": 0.034, "r²SCAN": 0.033, "PBEsol": 0.028, "LDA": 0.032, "HSE06": 0.03}, "energy_deep_in_B_less_that_deep_in_A_eV": {"r²SCAN+rVV10": 0.0, "r²SCAN": 0.0, "PBEsol": 0.0, "LDA": 0.0, "HSE06": -0.001}, "clean_wall's_barrier_eV": {"r²SCAN+rVV10": 0.491, "r²SCAN": 0.486, "PBEsol": 0.482, "LDA": 0.524, "HSE06": 0.486}, "barrier_of_the_step_through_the_defect_upwards_and_downwards_eV": {"r²SCAN+rVV10": [0.408, 0.407], "r²SCAN": [0.418, 0.417], "PBEsol": [0.427, 0.425], "LDA": [0.453, 0.451], "HSE06": [0.41, 0.409]}, "highest_climb_to_pass_the_defect_upwards_and_downwards_eV": {"r²SCAN+rVV10": [0.647, 0.624], "r²SCAN": [0.642, 0.62], "PBEsol": [0.633, 0.615], "LDA": [0.683, 0.663], "HSE06": [0.643, 0.621]}, "agreement": "The methods agree on the sign of the defect's binding energy to the wall, and span 18% of the largest value. The methods agree on the sign of the barrier of the step through the defect, as the mean of its two directions, less the clean wall's, and span 33% of the largest value. The methods agree on the sign of the highest climb to pass the defect, in the harder direction, less the clean wall's barrier, and span 5% of the largest value.", "as_the_wall_passes": {"states": ["defect deep in A", "wall 3.9 Å below the defect", "top of band 1", "wall 2.8 Å below the defect", "top of band 2", "wall 1.8 Å below the defect", "top of band 3", "wall 0.7 Å below the defect", "top of band 4", "wall 0.4 Å above the defect", "top of band 5", "wall 1.4 Å above the defect", "top of band 6", "wall 2.5 Å above the defect", "top of band 7", "wall 3.5 Å above the defect", "defect deep in B"], "energies_eV": {"r²SCAN+rVV10": [0.0, 0.013, 0.487, -0.019, 0.472, -0.034, 0.425, 0.096, 0.504, 0.097, 0.612, 0.123, 0.446, -0.012, 0.511, 0.023, 0.0], "r²SCAN": [0.0, 0.012, 0.483, -0.019, 0.467, -0.033, 0.424, 0.099, 0.517, 0.1, 0.609, 0.125, 0.446, -0.011, 0.505, 0.022, 0.0], "PBEsol": [0.0, 0.01, 0.476, -0.018, 0.464, -0.028, 0.424, 0.103, 0.53, 0.105, 0.605, 0.125, 0.442, -0.011, 0.497, 0.02, 0.0], "LDA": [0.0, 0.011, 0.517, -0.02, 0.504, -0.032, 0.457, 0.105, 0.558, 0.107, 0.651, 0.131, 0.476, -0.012, 0.542, 0.022, 0.0], "HSE06": [0.0, 0.012, 0.486, -0.017, 0.47, -0.031, 0.431, 0.101, 0.511, 0.102, 0.612, 0.127, 0.458, -0.009, 0.505, 0.023, -0.001]}}, "in_r²SCAN+rVV10": {"clean_wall_energy_mJ_per_m2": 209, "single_domain": {"lattice_Å": {"a": 3.226, "c": 5.195}, "change_of_polarisation_as_the_wall_passes_by_Berry_phases_µC_per_cm2": 170.3}, "deep_in_A": {"N in place of O": {"distances_to_the_nearest_counter_ions_Å": [1.9, 1.9, 1.91, 1.91, 3.14], "Bader_charge": -1.52}, "furthest_move_of_a_host_atom": "Zn, by 0.12 Å"}, "deep_in_B": {"N in place of O": {"distances_to_the_nearest_counter_ions_Å": [1.9, 1.9, 1.91, 1.91, 3.14], "Bader_charge": -1.52}, "furthest_move_of_a_host_atom": "Zn, by 0.12 Å"}, "at_the_lowest_of_the_wall's_places": {"N in place of O": {"distances_to_the_nearest_counter_ions_Å": [1.89, 1.89, 1.91, 1.91, 3.13], "Bader_charge": -1.52}, "furthest_move_of_a_host_atom": "O, by 0.09 Å"}}, "from_the_last_filled_level_to_the_first_empty_one_on_the_k-mesh_deep_in_A_deep_in_B_and_at_the_lowest_place_eV": {"about": "The charged sheet bends the bands across this cell, which can narrow these by 1 eV or more, and in a squat cell its images can widen them. So they're neither the crystal's gap nor a lone defect's level.", "r²SCAN+rVV10": [1.22, 1.22, 1.19], "HSE06": [2.15, 2.14, 2.11], "with_the_walls_and_no_defect": {"r²SCAN+rVV10": 2.1, "HSE06": 3.34}}, "structure_in_r²SCAN+rVV10": {"about": "The atoms within 3.9 Å of the defect at the lowest of the wall's places, in Å from it.", "atoms": ["N 0.000 0.000 0.000", "Zn 0.583 1.183 -1.359", "Zn 0.588 -1.773 -0.314", "Zn 0.600 0.597 1.709", "Zn -1.913 0.008 -0.005", "Zn 3.135 0.012 0.006", "O -2.662 -1.808 -0.303", "O 0.032 3.052 -1.076", "O 2.611 0.632 1.806", "O -2.660 1.241 -1.383", "O -2.649 0.633 1.780", "O 2.664 -1.846 -0.338", "O 0.007 -3.084 1.064", "O 2.662 1.244 -1.433", "O 0.003 2.454 2.162", "O 0.007 -0.599 3.218", "O 0.579 -2.439 -2.208", "O 0.571 0.643 -3.294", "Zn -0.047 -1.179 -3.535", "Zn 0.605 3.625 0.697", "Zn -1.959 -3.019 1.039", "Zn -1.960 -0.577 3.143", "Zn 0.613 -2.418 2.800", "Zn -1.989 3.012 -1.028", "Zn -1.963 2.433 2.111"]}, "run_times": ["r²SCAN+rVV10 relaxation of the unit cell in our DFT code, with starts or steps proposed by the learned potential PET-MAD, and its Berry phases (4 atoms): 22 s on 8 vCPUs (AMD EPYC).", "r²SCAN+rVV10 relaxations and elastic bands of a clean wall in our DFT code, with starts or steps proposed by the learned potential PET-MAD (108 atoms): 1,025 s on 8 vCPUs (AMD EPYC).", "r²SCAN+rVV10 single points in our DFT code, with a search for lower electronic states (108 atoms): 145 s on 8 vCPUs (AMD EPYC).", "r²SCAN+rVV10 relaxations and elastic bands of the clean wall in the defect's cell, in our DFT code, with starts or steps proposed by the learned potential PET-MAD (216 atoms): 2,469 s on 32 vCPUs (AMD EPYC).", "r²SCAN+rVV10 relaxations of the defect with the wall at one place, in our DFT code, with starts or steps proposed by the learned potential PET-MAD, 10 runs (216 atoms): 146 to 355 s each on 16 vCPUs (AMD EPYC, Intel Xeon).", "r²SCAN+rVV10 relaxations in our DFT code, where the defect's forms at the wall's places differed, from each other's: 9 s on 16 vCPUs (Intel Xeon).", "r²SCAN+rVV10 elastic bands of one step of the wall, in our DFT code, with starts or steps proposed by the learned potential PET-MAD, 7 runs (216 atoms): 958 to 2,999 s each on 16 vCPUs (AMD EPYC, Intel Xeon).", "r²SCAN+rVV10 single points in our DFT code, with a search for lower electronic states, 2 runs (216 atoms): 410 to 1,161 s each on 16 vCPUs (AMD EPYC, Intel Xeon).", "r²SCAN relaxation of the unit cell in our DFT code, with starts or steps proposed by the learned potential PET-MAD, and its Berry phases (4 atoms): 23 s on 8 vCPUs (AMD EPYC).", "r²SCAN single points in our DFT code, with a search for lower electronic states, 2 runs (216 atoms): 437 to 738 s each on 16 vCPUs (AMD EPYC, AMD EPYC 9R45).", "PBEsol relaxation of the unit cell in our DFT code, with starts or steps proposed by the learned potential PET-MAD, and its Berry phases (4 atoms): 19 s on 8 vCPUs (AMD EPYC).", "PBEsol single points in our DFT code, with a search for lower electronic states, 2 runs (216 atoms): 432 to 1,633 s each on 16 vCPUs (Intel Xeon).", "LDA relaxation of the unit cell in our DFT code, with starts or steps proposed by the learned potential PET-MAD, and its Berry phases (4 atoms): 22 s on 8 vCPUs (AMD EPYC).", "LDA single points in our DFT code, with a search for lower electronic states, 2 runs (216 atoms): 385 to 832 s each on 16 vCPUs (AMD EPYC).", "HSE06 relaxation of the unit cell in our DFT code, with starts or steps proposed by the learned potential PET-MAD (4 atoms): 25 s on 8 vCPUs (AMD EPYC).", "HSE06 single points in our DFT code, with a search for lower electronic states (216 atoms): 5,694 s on 32 vCPUs (AMD EPYC).", "HSE06 single points in our DFT code, with a search for lower electronic states (216 atoms): 393 s on one H100."]}